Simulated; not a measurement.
{"property": "core-level binding energies and their shifts (XPS)", "surface": "α-cristobalite SiO₂(101) with 4.9 single silanols per nm²", "species": "What this step leaves on the surface.", "step": "Co-reactant's ligand exchange, on α-cristobalite SiO₂(101) with 4.9 single silanols per nm²: first Hf(NEtMe)₄ binds at O–H and loses NEtMe as HNEtMe; and in this step MeNH₂ replaces the grafted group's NEtMe with NHMe, releasing HNEtMe", "equation": "O–Hf(NEtMe)₃* + MeNH₂ → O–Hf(NHMe)(NEtMe)₂* + HNEtMe", "notation": "A star marks what is bound to the surface. The atoms before a grafted atom count the surface's hydrogens that its ligands have taken, and it may be bonded to more. NEtMe is ethylmethylamido.", "molecules": ["Hf(NEtMe)₄, tetrakis(ethylmethylamido)hafnium (TEMAH)", "MeNH₂, methylamine", "HNEtMe, ethylmethylamine"], "structure_from": "r²SCAN+rVV10 in our DFT code relaxed it, after a search with a learned potential. Nothing here shows that the step occurs, and the product may have lower forms.", "series": ["Core levels after a step on α-cristobalite SiO₂(101) with 4.9 single silanols per nm²: first HfL₄ binds at O–H and loses L as HL; and in this step MeNH₂ replaces the grafted group's L with NHMe, releasing HL, changing the ligand L", "Core levels after a step on α-cristobalite SiO₂(101) with 4.9 single silanols per nm²: first Hf(NEtMe)₄ binds at O–H and loses NEtMe as HNEtMe; and in this step HY replaces the grafted group's NEtMe with Y, releasing HNEtMe, changing the molecule HY"], "slab": "The slab was cut from the bulk crystal, with two sheets of tetrahedra. Its lowest layers are held at the bulk's places, and their cut bonds are capped with H. Its top was annealed with the learned potential PET-MAD-S 1.6, and r²SCAN+rVV10 then chose among several forms. Here its cell has 64 O, 32 Si, 35 H, Hf, 7 C and 3 N in all, on 1.63 nm², which makes 0.61 of the added species per nm².", "definition": "A binding energy is the energy that takes one electron out of that atom's core shell, with the other electrons relaxed and the nuclei held, as in the main line of an X-ray photoelectron spectrum (XPS). It counts from the clean face's vacuum level, with the substrate's own lines held where they are on the clean face, as spectra are aligned in practice. A measured spectrum counts from the sample's Fermi level, and so lies several eV lower, so it's the distances between the lines here, the substrate's included, that compare with one. A shift is this line less the other, so that a positive one is a higher binding energy. Its initial-state part is the change in the depth of the shell's Kohn–Sham level without a hole, and its final-state part is the rest, which is negative where the hole is better screened. Satellites, multiplets and vibrations are left out.", "method": "Plane-wave PAW DFT in VASP 6.6.1, in r²SCAN, HSE06 and PBEsol, all on that one structure, with a cutoff of 450 eV, real-space projectors, Gaussian smearing of 0.05 eV, the Γ point, and the Coulomb kernel cut off across the vacuum. The PAW files are O, Si_GW, H, Hf_sv_GW, C and N_GW. Each energy is the difference of two self-consistent total energies, with and without the hole (ΔSCF). The hole is spherical and has no spin, and the rest of the core is frozen. The runs have no spin. The electron leaves the slab. Our own classical correction turns the thin slab, with a hole in every cell, into a thick solid with one hole. It treats the hole as a charge in a layered dielectric (after Komsa and Pasquarello, Phys. Rev. Lett. 110, 095505, 2013), whose permittivity is the slab's own answer to a field in r²SCAN. With a hole the bands' fillings are held, with few or no empty bands, so VASP's warnings of too few bands and of their order are expected. The energy is minimised until a step gains under 3 meV, or for at most 16 steps (twice, if those still gain over 30), in PBEsol from the ground state's orbitals, and then in each other functional from the last one's. That aims at the state which grows out of the ground state, though where the hole pulls an empty level down, electrons can drift into it. Charges are Bader's, from critic2, and count the hole's own. They're only a rough guide to a shift, since a hole makes its atom's basin swell, and the border between two atoms of one element moves easily. So a species' gain of Bader electrons overstates what the hole draws from the slab, most of all where its atom is bonded to the surface. A bond here is a distance within about 0.4 Å of the sum of two covalent radii.", "scale": "The calculation gives only differences, so each functional is made to match one measured line of each element, which no shift depends on: Hf 4f7/2 at 14.2 eV from the Fermi level in hafnium (as given by the X-Ray Data Booklet), with HSE06 made to match r²SCAN on HfCl4 gas instead; N 1s at 405.52 eV in NH3 gas (as given by Jana and Herbert, 2023); C 1s at 290.84 eV in CH4 gas (as given by Wang and Chong, 2025); O 1s at 539.9 eV in H2O gas (as given by Ozaki et al., 2016); Si 2p3/2 at 107.1 eV in SiH4 gas (our estimate from the 107.3 eV that Ozaki et al., 2016 give for Si 2p, which we take for the doublet's centre). ", "known_errors": "Our lab check was on OH, water and small molecules on oxides, half of them on TiO₂. r²SCAN missed 14 measured shifts between two lines of one element in one sample by 0.30 eV on average, or 11% of their mean size (HSE06 by 0.31 eV and PBEsol by 0.29 eV), and by 1.1 at most, and had the right sign in 14 of the 14 of 0.2 eV or more. It missed 4 distances between lines of unlike elements by 0.34 eV on average, or 0.16% (HSE06 by 0.26 eV and PBEsol by 0.53 eV), and by 0.5 at most. That met our own marks. It had no case like this one, with such a species on this sort of substrate, so these values' errors may be larger. A transition metal's own line in a compound is less sure: r²SCAN missed 6 measured shifts of Ti, Cr, Fe and Co between gases by 0.45 eV on average, or 18% (HSE06 by 0.30 eV). The scale of Hf is set in a metallic crystal, and carries over to other materials less well. On such scales r²SCAN's binding energies of gases were off from measurements by -0.1 to +0.1 eV for Sn, -1.2 to -0.3 eV for Ti, -1.1 to -0.3 eV for Cr, +0.3 to +0.4 eV for Fe and +0.2 to +0.9 eV for Co (at most 0.3%), and no other element was tested. A distance between such a line and another element's has that error too, and shifts between like compounds should be surer. On the molecules by which we chose the PAW files, r²SCAN's shifts differed on average from those of all-electron PySCF, whose whole core relaxes, by 0.04 eV for Hf (2%; 3 molecules; 0.25 eV in the final-state part alone), 0.04 eV for N (1%; 8 molecules; 0.02 eV in the final-state part alone), 0.05 eV for C (1%; 10 molecules; 0.03 eV in the final-state part alone), 0.03 eV for O (2%; 8 molecules; 0.05 eV in the final-state part alone) and 0.18 eV for Si (7%; 6 molecules; 0.11 eV in the final-state part alone). In tests on a few insulators and semiconductors, a line moved by 0.03 eV on average and 0.16 at most with the holes twice as far apart, at the same coverage (21 holes, in PBEsol); by 0.03 eV on average and 0.10 at most with a thicker slab (9 holes, in PBEsol); by 0.01 eV on average and 0.08 at most with a finer k-mesh (15 holes, in PBEsol); by 0.03 eV on average and 0.13 at most with a cutoff of 600 eV and exact projectors (9 holes, in r²SCAN). Between our thin slabs of one compound, the distance of the substrate's own lines from each other varies by up to about 0.4 eV (0.7 in SrTiO₃). No shift of a surface species from a free molecule was checked against measurements, and such a one also has the error of the face's vacuum level. The lines are for this coverage, and include the field of the species in the other cells. In three PBEsol tests outside metals, a quarter of the coverage moved a line by 0.14 to 0.37 eV, or 14 to 27% of the species' change to the vacuum level. A line also depends on its structure: bonds 0.02 Å shorter moved one molecule's Hf 4f by 0.22 eV.", "doubts_on_the_structure": ["Each line's atom is described by its bonds in the structure that was used."], "substrate": {"about": "Its own lines are of a hole on one atom near the clean slab's middle, which is only 4 Å under its outermost atoms, moved by their initial-state shifts to the mean of that element's atoms there.", "binding_energy_eV": {"Si 2p3/2": {"r²SCAN": 108.64, "HSE06": 108.69, "PBEsol": 108.4}, "O 1s": {"r²SCAN": 537.97, "HSE06": 537.95, "PBEsol": 537.94}}, "electronic_permittivity_in_the_slab's_middle_in_r²SCAN": 2.2, "change_of_the_vacuum_level_from_the_clean_face's_in_r²SCAN_eV": -0.46}, "lines": [{"line": "Hf 4f7/2", "atom": "Hf1", "which_is": "Hf in C7H20HfN3, bonded to 3 N, and to 2 O of the surface", "atoms_like_it_with_itself": 1, "bond_lengths_ang": {"N": [2.02, 2.04, 2.11], "surface O": [1.98, 2.51]}, "height_over_the_clean_face's_outermost_heavy_atom_ang": 1.4, "binding_energy_eV": {"r²SCAN": 20.98, "HSE06": 20.99, "PBEsol": 20.67}, "shifts": [{"from": "free Hf(NEtMe)4's Hf bonded to 4 N", "eV": {"r²SCAN": 0.84, "HSE06": 0.86, "PBEsol": 0.81}, "initial-state_part_in_r²SCAN_eV": 1.19, "final-state_part_in_r²SCAN_eV": -0.35}], "in_r²SCAN": {"bader_charge_without_and_with_the_hole_e": [2.43, 2.47], "species'_gain_of_bader_electrons_with_the_hole": 0.22, "correction_for_the_hole's_images_already_included_eV": 2.24}}, {"line": "N 1s", "atom": "N2", "which_is": "N in C7H20HfN3, bonded to H, C and Hf", "atoms_like_it_with_itself": 1, "bond_lengths_ang": {"H": [1.02], "C": [1.47], "Hf": [2.11]}, "hydrogen_bonds": ["accepted from O, 1.65 Å from the H"], "height_over_the_clean_face's_outermost_heavy_atom_ang": 1.6, "binding_energy_eV": {"r²SCAN": 403.31, "HSE06": 403.35, "PBEsol": 403.41}, "shifts": [{"from": "free MeNH2's N bonded to 2 H and C", "eV": {"r²SCAN": -1.79, "HSE06": -1.76, "PBEsol": -1.74}, "initial-state_part_in_r²SCAN_eV": 0.28, "final-state_part_in_r²SCAN_eV": -2.07}], "in_r²SCAN": {"bader_charge_without_and_with_the_hole_e": [-1.34, -1.26], "species'_gain_of_bader_electrons_with_the_hole": 0.16, "correction_for_the_hole's_images_already_included_eV": 2.22}}, {"line": "C 1s", "atom": "C3", "which_is": "C in C7H20HfN3, bonded to 3 H and N", "atoms_like_it_with_itself": 3, "bond_lengths_ang": {"H": [1.09, 1.09, 1.1], "N": [1.47]}, "height_over_the_clean_face's_outermost_heavy_atom_ang": 1.3, "binding_energy_eV": {"r²SCAN": 290.84, "HSE06": 290.87, "PBEsol": 290.78}, "shifts": [{"from": "free MeNH2's C bonded to 3 H and N", "eV": {"r²SCAN": -0.77, "HSE06": -0.75, "PBEsol": -0.83}, "initial-state_part_in_r²SCAN_eV": 0.49, "final-state_part_in_r²SCAN_eV": -1.26}], "in_r²SCAN": {"bader_charge_without_and_with_the_hole_e": [0.38, -0.75], "species'_gain_of_bader_electrons_with_the_hole": 0.09, "range_of_the_like_atoms'_initial-state_shifts_from_this_one_eV": [-0.15, 0.23], "correction_for_the_hole's_images_already_included_eV": 2.2}}, {"line": "N 1s", "atom": "N4", "which_is": "N in C7H20HfN3, bonded to 2 C and Hf", "atoms_like_it_with_itself": 2, "bond_lengths_ang": {"C": [1.45, 1.46], "Hf": [2.02]}, "height_over_the_clean_face's_outermost_heavy_atom_ang": 2.6, "binding_energy_eV": {"r²SCAN": 402.8, "HSE06": 402.84, "PBEsol": 402.99}, "shifts": [{"from": "free Hf(NEtMe)4's N bonded to 2 C and Hf", "eV": {"r²SCAN": 0.05, "HSE06": 0.03, "PBEsol": 0.06}, "initial-state_part_in_r²SCAN_eV": 0.51, "final-state_part_in_r²SCAN_eV": -0.46}], "in_r²SCAN": {"bader_charge_without_and_with_the_hole_e": [-1.29, -1.2], "species'_gain_of_bader_electrons_with_the_hole": 0.12, "range_of_the_like_atoms'_initial-state_shifts_from_this_one_eV": [0.0, 0.13], "correction_for_the_hole's_images_already_included_eV": 2.29}}, {"line": "C 1s", "atom": "C5", "which_is": "C in C7H20HfN3, bonded to 2 H, N and C", "atoms_like_it_with_itself": 2, "bond_lengths_ang": {"H": [1.1, 1.1], "N": [1.46], "C": [1.52]}, "height_over_the_clean_face's_outermost_heavy_atom_ang": 2.1, "binding_energy_eV": {"r²SCAN": 290.63, "HSE06": 290.67, "PBEsol": 290.64}, "shifts": [{"from": "free Hf(NEtMe)4's C bonded to 2 H, N and C", "eV": {"r²SCAN": -0.19, "HSE06": -0.18, "PBEsol": -0.19}, "initial-state_part_in_r²SCAN_eV": 0.42, "final-state_part_in_r²SCAN_eV": -0.61}], "in_r²SCAN": {"bader_charge_without_and_with_the_hole_e": [0.4, -0.72], "species'_gain_of_bader_electrons_with_the_hole": 0.07, "range_of_the_like_atoms'_initial-state_shifts_from_this_one_eV": [0.0, 0.09], "correction_for_the_hole's_images_already_included_eV": 2.26}}, {"line": "C 1s", "atom": "C6", "which_is": "C in C7H20HfN3, bonded to 3 H and C", "atoms_like_it_with_itself": 2, "bond_lengths_ang": {"H": [1.09, 1.09, 1.09], "C": [1.52]}, "height_over_the_clean_face's_outermost_heavy_atom_ang": 1.7, "binding_energy_eV": {"r²SCAN": 289.75, "HSE06": 289.76, "PBEsol": 289.75}, "shifts": [{"from": "free Hf(NEtMe)4's C bonded to 3 H and C", "eV": {"r²SCAN": -0.36, "HSE06": -0.35, "PBEsol": -0.36}, "initial-state_part_in_r²SCAN_eV": 0.26, "final-state_part_in_r²SCAN_eV": -0.62}], "in_r²SCAN": {"bader_charge_without_and_with_the_hole_e": [0.06, -1.07], "species'_gain_of_bader_electrons_with_the_hole": 0.05, "range_of_the_like_atoms'_initial-state_shifts_from_this_one_eV": [0.0, 0.22], "correction_for_the_hole's_images_already_included_eV": 2.23}}, {"line": "O 1s", "atom": "O7", "which_is": "surface O bonded to H and Si, and to Hf of the species", "atoms_like_it_with_itself": 1, "bond_lengths_ang": {"H": [0.97], "Si": [1.65], "species Hf": [2.51]}, "height_over_the_clean_face's_outermost_heavy_atom_ang": 0.0, "binding_energy_eV": {"r²SCAN": 538.97, "HSE06": 538.97, "PBEsol": 538.85}, "shifts": [{"from": "the substrate's own line", "eV": {"r²SCAN": 1.0, "HSE06": 1.02, "PBEsol": 0.91}, "initial-state_part_in_r²SCAN_eV": 0.87, "final-state_part_in_r²SCAN_eV": 0.13}], "in_r²SCAN": {"bader_charge_without_and_with_the_hole_e": [-1.5, -0.96], "correction_for_the_hole's_images_already_included_eV": 2.11}}, {"line": "O 1s", "atom": "O8", "which_is": "surface O bonded to Si, and to Hf of the species", "atoms_like_it_with_itself": 1, "bond_lengths_ang": {"Si": [1.59], "species Hf": [1.98]}, "height_over_the_clean_face's_outermost_heavy_atom_ang": -0.3, "binding_energy_eV": {"r²SCAN": 536.34, "HSE06": 536.33, "PBEsol": 536.37}, "shifts": [{"from": "the substrate's own line", "eV": {"r²SCAN": -1.63, "HSE06": -1.62, "PBEsol": -1.57}, "initial-state_part_in_r²SCAN_eV": -0.96, "final-state_part_in_r²SCAN_eV": -0.67}], "in_r²SCAN": {"bader_charge_without_and_with_the_hole_e": [-1.49, -0.84], "correction_for_the_hole's_images_already_included_eV": 2.11}}], "agreement_of_the_functionals": {"shifts_whose_sign_they_agree_on": 7, "shifts_whose_sign_they_disagree_on": 0, "other_shifts_within_0.1_eV_of_zero_in_one_or_more": 1, "their_mean_span": "0.05 eV, or 6% of the shifts' mean size"}, "clean_face's_top_atoms'_binding_energies_in_r²SCAN_eV": ["O bonded to H and Si, 0.3 Å deep: 538.52", "O bonded to 2 Si, 1.3 Å deep: 538.13", "O bonded to 2 Si, 1.9 Å deep: 538.04", "O bonded to 2 Si, 2.9 Å deep: 537.98"], "structure": {"about": "In Å, with z along the outward normal. The atoms with lines are numbered, and the rest of the species and the slab's nearest atoms follow.", "cell_ang": [[12.857, 0.0, 0.0], [-2.052, 12.692, 0.0], [0.0, 0.0, 23.0]], "atoms": ["Hf1 0.00 0.00 0.00", "N2 0.35 2.06 0.24", "C3 1.52 2.91 -0.04", "N4 -1.61 -0.05 1.21", "C5 -2.84 0.55 0.69", "C6 -3.91 -0.46 0.29", "O7 2.14 0.05 -1.32", "O8 -0.94 -0.41 -1.70", "C -1.78 -0.67 2.51", "H -4.27 -1.03 1.15", "H -3.51 -1.16 -0.44", "H -4.76 0.05 -0.15", "H -2.58 1.15 -0.19", "H -3.24 1.25 1.43", "H -0.82 -1.04 2.88", "H -2.48 -1.52 2.49", "H -2.18 0.05 3.25", "C -0.15 -3.26 0.24", "C 0.96 -2.76 1.15", "N 1.17 -1.33 1.00", "C 2.30 -0.85 1.77", "H -0.30 -4.33 0.36", "H 0.11 -3.07 -0.80", "H -1.10 -2.76 0.46", "H 1.88 -3.30 0.93", "H 0.71 -2.99 2.21", "H 3.25 -1.34 1.47", "H 2.17 -1.03 2.85", "H 2.44 0.23 1.63", "H 1.31 3.96 0.18", "H 2.41 2.62 0.52", "H 1.77 2.86 -1.10", "H -0.06 2.36 1.12", "H 2.51 -0.80 -1.06", "Si -1.25 -0.99 -3.15", "Si 2.52 0.69 -2.79", "H -0.80 2.73 -0.73", "H -3.77 2.83 -1.35", "O 1.21 1.54 -3.16", "O -1.53 3.19 -1.30", "O -0.78 0.10 -4.26", "O -0.42 -2.37 -3.37", "O 2.75 -0.49 -3.87", "O 3.81 1.65 -2.69", "O -2.80 -1.40 -3.41", "O 2.71 -3.49 -1.68", "H 3.62 -3.50 -1.37", "O -5.32 -1.55 -2.69", "O -1.61 -4.70 -2.70", "O 0.08 4.85 -2.68", "Si -0.54 -3.94 -3.66", "O -4.69 2.83 -1.65", "O 0.92 -4.55 -3.37", "O 2.60 4.98 -3.36", "O -4.14 0.79 -3.27", "Si -4.26 -0.78 -3.64", "Si 0.01 1.51 -4.25"]}, "run_times": ["the ground state of a slab in VASP, in PBEsol and then r²SCAN and then HSE06, with its answer to a field (142 atoms): 2,008 s on 16 vCPUs (AMD EPYC).", "a core hole of a slab in VASP, in PBEsol and then r²SCAN and then HSE06, 8 runs (142 atoms): 917 to 1,245 s each on 16 vCPUs (AMD EPYC, Intel Xeon)."]}